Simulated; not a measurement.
{"case": "O in place of As or P at the interface of In₀.₅Ga₀.₅As on InP(001)", "method": "The results below are calculated by density functional theory, and not measured. Each follows the name of its functional. The learned potential PET-MAD relaxed 72 starting structures. From its lowest, forms found in other regions and displacements of the best, r²SCAN in our DFT code (PAW, 500 eV, Gaussian smearing of 0.1 eV) relaxed 24 to 0.02 eV/Å on a shifted 3×3 k-mesh, and gave the listed sites' values on 7×7. The cell keeps the clean superlattice's size. HSE06, also in our DFT code, ran on the whole cell at r²SCAN's structures. Its value is its difference from r²SCAN on 2×2, added to r²SCAN's. Taking that on 2×2 with another shift instead moves the energies and shifts that are given by up to 0.01 eV. Band edges are the bulk crystal's in the same functional, placed in the cell by the potential at its atoms. For the lower density, only each region's lowest site, and any undistorted rival of a distorted one, were relaxed again by r²SCAN in a wider cell, with spin where they had it and values on 4×4. The meshes leave a change of under about 0.03 eV between the densities unresolved. A site has spin only where a moment is given. Nothing has spin–orbit coupling.", "check_against_measurements": "Eight partition energies, of B, P and As between Si or Ge and SiGe and of Be and Zn at junctions on GaAs and InP, were compared with values worked out from measured concentrations, after scaling to the measured alloy where that differed. r²SCAN had the preferred side right in all eight and missed them by 0.05 eV (root mean square), and HSE06 by 0.07 eV, against 0.12 eV for guessing no preference. Arsenic was tested only against Ge, and the values on Si are means over two ordered alloys, of which that with 25% Ge gave P no preference. No measurement tested the segregation energies to the interface itself, the shifts, the offsets, any interstitial, any other dopant or host, or any other sort of junction.", "numerical_checks": "In 13 cases at such junctions, r²SCAN single points in VASP came within 0.02 eV of our DFT code's for one segregation energy each and any shift, and a finer k-mesh moved those by up to 0.02 eV. A longer search found no lower site for that energy. In eight more, with Li, Na, Cu, Br, Tl, Pb, Sc and Cd, r²SCAN in VASP came within 0.03 eV.", "limits": "This is one ordered interface at 0 K, with one dopant atom in each cell. It has no steps, dislocations, vacancies, clusters or second phases, which can dominate a real sample, and nothing tests whether so much of the dopant would dissolve.", "interface": "Calculated figures here are r²SCAN's, unless another method is named. The cell is a coherent (001) superlattice of 28 Å of InP and 31 Å of In₀.₅Ga₀.₅As, in the zinc-blende structure, at r²SCAN's lattice constant of InP (a = 5.907 Å). The In₀.₅Ga₀.₅As is stretched by 0.3% in the plane. The In₀.₅Ga₀.₅As is an ordered stand-in for the random alloy, in which every As has two In and two Ga neighbours. Its cations have the CuAu order, along an axis in the interface's plane. At both interfaces the InP ends in In, which bonds to As. The atoms and the period were relaxed in r²SCAN from the ideal lattice's sites. No intermixed or stepped interface was tried, and there are no dislocations.", "definitions": "The segregation energy is that of the cell with O on the lowest site found at the interface, less that with it on the lowest found in one side's interior, both in place of As or P. It is negative where the dopant prefers the interface, which reaches from about 5.4 Å under the boundary to 3.0 Å over it. The boundary is the height at which InP, below, meets In₀.₅Ga₀.₅As. The energies in sites count from that lowest site at the interface. Every cell is neutral and has one dopant, so in an interior too the dopants form a sheet. Its carriers can pass to the other side, 1 to 2 nm away, so that reference isn't a bulk crystal's at a set Fermi level. The shift is the rise that the dopant gives to the bands of In₀.₅Ga₀.₅As against those of InP, from the electrostatic potential at each side's deep atoms, followed along its slope to the boundary. Only one of the cell's two interfaces is doped. An offset is the edge of In₀.₅Ga₀.₅As less that of InP. Sites that replace different atoms are compared at the chemical potentials that the crystals InP, InAs and GaAs set. It wasn't tried in place of In or Ga or as an interstitial, where it may lie lower.", "dopant_density_in_1e14_per_cm2": 1.43, "segregation_energy_eV": {"from the interior of InP": {"r2SCAN": -0.03, "HSE06": -0.03}, "from the interior of In₀.₅Ga₀.₅As": {"r2SCAN": -0.25, "HSE06": -0.19}}, "band_offset_shift_eV": {"r2SCAN": null, "HSE06": null}, "lowest_site_at_the_interface": {"relaxed_in": "r2SCAN", "place": "the second atomic layer of InP", "sort": "in place of P", "height_over_the_boundary_A": -2.3, "neighbours": "4 In at 2.30 to 2.32 Å", "replaces_atom": 69}, "partition_energy_eV": {"inside In₀.₅Ga₀.₅As less inside InP": {"r2SCAN": 0.23, "HSE06": 0.16}}, "band_offsets_eV": {"r2SCAN": {"clean": {"valence": 0.36, "conduction": -0.4}}, "HSE06": {"clean": {"valence": 0.4, "conduction": -0.36}}}, "at_a_lower_density_in_r2SCAN": {"dopant_density_in_1e14_per_cm2": 0.72, "segregation_energy_eV": {"from the interior of InP": -0.04, "from the interior of In₀.₅Ga₀.₅As": -0.23}, "band_offset_shift_eV": null, "neighbours_at_the_interface": "4 In at 2.29 to 2.31 Å"}, "sites": [{"relaxed_in": "r2SCAN", "place": "the interior of InP", "sort": "in place of P", "height_over_the_boundary_A": -14.1, "neighbours": "4 In at 2.31 Å", "replaces_atom": 37, "counts_as_the_interface": false, "energy_eV": {"r2SCAN": 0.03, "HSE06": 0.03}}, {"relaxed_in": "r2SCAN", "place": "the sixth atomic layer of InP", "sort": "in place of P", "height_over_the_boundary_A": -8.2, "neighbours": "4 In at 2.31 Å", "replaces_atom": 53, "counts_as_the_interface": false, "energy_eV": {"r2SCAN": 0.02}}, {"relaxed_in": "r2SCAN", "place": "the fourth atomic layer of InP", "sort": "in place of P", "height_over_the_boundary_A": -5.2, "neighbours": "4 In at 2.31 to 2.32 Å", "replaces_atom": 61, "counts_as_the_interface": true, "energy_eV": {"r2SCAN": 0.02, "HSE06": 0.02}, "band_offset_shift_eV": {"r2SCAN": null, "HSE06": null}}, {"relaxed_in": "r2SCAN", "place": "the second atomic layer of InP", "sort": "in place of P", "height_over_the_boundary_A": -2.3, "neighbours": "4 In at 2.30 to 2.32 Å", "replaces_atom": 69, "counts_as_the_interface": true, "energy_eV": {"r2SCAN": 0.0, "HSE06": 0.0}, "band_offset_shift_eV": {"r2SCAN": null, "HSE06": null}}, {"relaxed_in": "r2SCAN", "place": "the first atomic layer of In₀.₅Ga₀.₅As", "sort": "in place of As", "height_over_the_boundary_A": 0.5, "neighbours": "3 In at 2.18 to 2.19 Å", "replaces_atom": 77, "moved_off_that_site_A": 0.5, "counts_as_the_interface": true, "energy_eV": {"r2SCAN": 0.27}, "band_offset_shift_eV": {"r2SCAN": null}}, {"relaxed_in": "r2SCAN", "place": "the first atomic layer of In₀.₅Ga₀.₅As", "sort": "in place of As", "height_over_the_boundary_A": 0.8, "neighbours": "1 Ga at 2.02 Å and 3 In at 2.33 to 2.41 Å", "replaces_atom": 77, "counts_as_the_interface": true, "energy_eV": {"r2SCAN": 0.14}, "band_offset_shift_eV": {"r2SCAN": null}}, {"relaxed_in": "r2SCAN", "place": "the interior of In₀.₅Ga₀.₅As", "sort": "in place of As", "height_over_the_boundary_A": 15.4, "neighbours": "2 Ga at 2.06 to 2.07 Å and 2 In at 2.43 Å", "replaces_atom": 117, "counts_as_the_interface": false, "energy_eV": {"r2SCAN": 0.3}}, {"relaxed_in": "r2SCAN", "place": "the interior of In₀.₅Ga₀.₅As", "sort": "in place of As", "height_over_the_boundary_A": 15.8, "neighbours": "1 Ga at 1.92 Å and 2 In at 2.18 to 2.23 Å", "replaces_atom": 117, "moved_off_that_site_A": 0.6, "counts_as_the_interface": false, "energy_eV": {"r2SCAN": 0.25, "HSE06": 0.19}}], "change_in_an_electrons_potential_energy": {"about": "In r²SCAN, with the dopant on that lowest site: the median over the other atoms in slices of 4 Å, against the deep atoms of InP.", "height_over_the_boundary_A": [-26, -22, -19, -14, -10, -6, -2, 2, 6, 10, 14, 18, 22, 26, 29], "eV": [0.01, 0.01, 0.0, 0.0, -0.01, -0.04, 0.0, -0.01, 0.02, 0.02, 0.03, 0.02, 0.02, 0.02, 0.02]}, "why_null": ["For r²SCAN's shift, HSE06's shift, the lower density's shift and a shift in sites: the doped cell has a partly filled band or bent bands, so that the shift depends on where it's read."], "structures": {"about": "Cartesian positions in Å, both relaxed in r²SCAN. The doped one has the lowest site at the interface, and began from PET-MAD's relaxed structure. Atoms count from 1.", "cell": [[8.3534, 0.0, 0.0], [0.0, 8.3534, 0.0], [0.0, 0.0, 59.037]], "boundary_z": 28.12, "clean": ["In 0.000 0.000 0.768", "In 4.177 4.177 0.768", "In 4.176 0.000 0.716", "In 0.000 4.177 0.716", "P 2.101 0.021 2.221", "P 6.277 4.197 2.221", "P 6.252 -0.022 2.221", "P 2.076 4.154 2.221", "In 2.088 2.088 3.721", "In 6.265 6.264 3.720", "In 2.088 6.264 3.679", "In 6.265 2.088 3.679", "P 4.186 2.090 5.176", "P 0.010 6.267 5.176", "P 4.166 6.262 5.176", "P -0.011 2.085 5.176", "In 0.000 -0.001 6.656", "In 4.176 4.176 6.656", "In 4.176 -0.001 6.651", "In 0.000 4.176 6.650", "P 2.089 0.001 8.130", "P 6.266 4.178 8.130", "P 6.264 -0.003 8.130", "P 2.087 4.174 8.130", "In 2.088 2.087 9.609", "In 6.265 6.264 9.609", "In 2.088 6.264 9.604", "In 6.264 2.088 9.604", "P 4.177 2.088 11.083", "P 0.001 6.264 11.083", "P 4.175 6.264 11.083", "P -0.002 2.087 11.083", "In -0.001 -0.001 12.560", "In 4.176 4.176 12.560", "In 4.176 -0.001 12.560", "In 0.000 4.176 12.560", "P 2.088 -0.001 14.037", "P 6.264 4.176 14.037", "P 6.265 -0.001 14.037", "P 2.088 4.176 14.037", "In 2.088 2.088 15.514", "In 6.264 6.264 15.514", "In 2.088 6.264 15.514", "In 6.264 2.088 15.514", "P 4.176 2.087 16.990", "P -0.001 6.263 16.990", "P 4.176 6.265 16.990", "P 0.000 2.089 16.990", "In -0.001 -0.001 18.465", "In 4.176 4.176 18.465", "In 4.176 -0.001 18.469", "In -0.001 4.176 18.469", "P 2.085 -0.002 19.944", "P 6.262 4.175 19.944", "P 6.267 0.001 19.944", "P 2.090 4.178 19.944", "In 2.087 2.088 21.418", "In 6.264 6.265 21.418", "In 2.088 6.265 21.423", "In 6.264 2.088 21.423", "P 4.173 2.078 22.897", "P -0.004 6.255 22.897", "P 4.178 6.275 22.898", "P 0.002 2.098 22.898", "In -0.001 0.000 24.353", "In 4.175 4.177 24.353", "In 4.176 0.000 24.395", "In -0.001 4.177 24.395", "P 2.066 -0.012 25.853", "P 6.242 4.165 25.853", "P 6.285 0.013 25.853", "P 2.109 4.189 25.853", "In 2.088 2.089 27.306", "In 6.264 6.266 27.306", "In 2.088 6.266 27.358", "In 6.265 2.089 27.358", "As 4.150 1.977 28.914", "As -0.026 6.154 28.914", "As 4.202 6.379 28.914", "As 0.026 2.202 28.914", "In -0.002 0.001 30.340", "In 4.175 4.178 30.341", "Ga 4.175 0.001 30.397", "Ga -0.001 4.178 30.397", "As 2.157 -0.106 31.833", "As 6.334 4.071 31.833", "As 6.193 0.108 31.834", "As 2.017 4.284 31.834", "In 2.087 2.089 33.274", "In 6.263 6.266 33.274", "Ga 2.087 6.266 33.320", "Ga 6.264 2.090 33.320", "As 4.248 2.003 34.763", "As 0.071 6.180 34.763", "As 4.103 6.353 34.763", "As -0.073 2.176 34.763", "In -0.001 0.001 36.225", "In 4.175 4.178 36.225", "Ga 4.176 0.001 36.231", "Ga -0.001 4.178 36.231", "As 2.169 -0.085 37.693", "As 6.346 4.092 37.693", "As 6.182 0.087 37.693", "As 2.005 4.264 37.694", "In 2.087 2.089 39.156", "In 6.264 6.266 39.156", "Ga 2.087 6.266 39.161", "Ga 6.264 2.089 39.162", "As 4.258 2.006 40.624", "As 0.081 6.183 40.624", "As 4.094 6.350 40.624", "As -0.083 2.173 40.624", "In -0.001 0.001 42.090", "In 4.176 4.178 42.090", "Ga 4.175 0.001 42.090", "Ga -0.001 4.178 42.090", "As 2.171 -0.082 43.555", "As 6.347 4.094 43.555", "As 6.181 0.084 43.555", "As 2.004 4.261 43.555", "In 2.088 2.089 45.021", "In 6.264 6.266 45.021", "Ga 2.088 6.266 45.021", "Ga 6.265 2.089 45.021", "As 4.260 2.006 46.486", "As 0.083 6.183 46.486", "As 4.093 6.348 46.487", "As -0.084 2.171 46.487", "In -0.001 0.000 47.954", "In 4.176 4.177 47.954", "Ga 4.176 0.000 47.950", "Ga -0.001 4.177 47.950", "As 2.174 -0.081 49.417", "As 6.350 4.095 49.417", "As 6.178 0.083 49.417", "As 2.002 4.259 49.417", "In 2.088 2.089 50.886", "In 6.265 6.266 50.885", "Ga 2.088 6.265 50.879", "Ga 6.265 2.089 50.880", "As 4.263 2.015 52.348", "As 0.086 6.192 52.348", "As 4.090 6.338 52.348", "As -0.087 2.161 52.348", "In 0.000 0.000 53.837", "In 4.177 4.176 53.837", "Ga 4.176 0.000 53.791", "Ga 0.000 4.176 53.791", "As 2.195 -0.071 55.278", "As 6.372 4.106 55.278", "As 6.158 0.070 55.277", "As 1.981 4.247 55.277", "In 2.088 2.088 56.770", "In 6.265 6.265 56.770", "Ga 2.088 6.264 56.714", "Ga 6.265 2.088 56.714", "As 4.289 2.114 58.197", "As 0.112 6.291 58.197", "As 4.064 6.239 58.197", "As -0.112 2.062 58.197"], "doped": ["In 0.000 0.000 0.784", "In 4.177 4.177 0.784", "In 4.176 0.000 0.733", "In 0.000 4.177 0.732", "P 2.101 0.020 2.243", "P 6.277 4.197 2.242", "P 6.253 -0.022 2.242", "P 2.076 4.155 2.242", "In 2.088 2.088 3.747", "In 6.265 6.264 3.746", "In 2.088 6.264 3.706", "In 6.265 2.088 3.705", "P 4.187 2.090 5.208", "P 0.010 6.266 5.208", "P 4.167 6.261 5.208", "P -0.010 2.085 5.208", "In 0.000 -0.001 6.691", "In 4.178 4.175 6.693", "In 4.178 -0.001 6.686", "In 0.000 4.176 6.687", "P 2.090 0.001 8.169", "P 6.267 4.178 8.174", "P 6.265 -0.003 8.171", "P 2.088 4.173 8.171", "In 2.090 2.086 9.652", "In 6.267 6.265 9.656", "In 2.090 6.265 9.648", "In 6.267 2.086 9.651", "P 4.178 2.086 11.133", "P 0.004 6.267 11.134", "P 4.176 6.266 11.133", "P 0.002 2.085 11.134", "In 0.007 -0.001 12.619", "In 4.178 4.176 12.610", "In 4.175 -0.001 12.618", "In 0.004 4.176 12.611", "P 2.092 0.000 14.109", "P 6.267 4.176 14.087", "P 6.268 0.000 14.094", "P 2.092 4.176 14.094", "In 2.093 2.096 15.585", "In 6.269 6.262 15.569", "In 2.093 6.257 15.584", "In 6.268 2.091 15.570", "P 4.188 2.098 17.060", "P -0.003 6.254 17.057", "P 4.189 6.256 17.059", "P -0.003 2.099 17.058", "In 0.002 -0.001 18.517", "In 4.208 4.177 18.559", "In 4.185 0.000 18.524", "In -0.019 4.177 18.559", "P 2.090 -0.002 19.987", "P 6.272 4.177 20.091", "P 6.274 0.000 20.005", "P 2.095 4.178 20.005", "In 2.094 2.083 21.464", "In 6.275 6.315 21.540", "In 2.093 6.270 21.471", "In 6.276 2.039 21.540", "P 4.147 2.035 22.980", "P 0.042 6.300 22.994", "P 4.150 6.315 22.985", "P 0.047 2.051 22.990", "In 0.172 0.001 24.540", "In 4.169 4.173 24.359", "In 4.031 0.000 24.560", "In 0.008 4.174 24.407", "O 2.082 -0.009 25.814", "P 6.241 4.161 25.843", "P 6.295 0.012 25.856", "P 2.111 4.181 25.843", "In 2.082 1.907 27.097", "In 6.266 6.264 27.287", "In 2.086 6.442 27.137", "In 6.262 2.084 27.342", "As 4.094 1.939 28.806", "As 0.028 6.184 28.801", "As 4.148 6.415 28.803", "As 0.074 2.164 28.803", "In -0.009 -0.003 30.274", "In 4.114 4.179 30.196", "Ga 4.162 0.000 30.330", "Ga 0.047 4.176 30.266", "As 2.147 -0.108 31.770", "As 6.321 4.063 31.666", "As 6.183 0.104 31.757", "As 2.015 4.283 31.760", "In 2.080 2.088 33.205", "In 6.256 6.235 33.163", "Ga 2.082 6.264 33.253", "Ga 6.254 2.110 33.214", "As 4.249 2.010 34.682", "As 0.054 6.171 34.679", "As 4.108 6.346 34.682", "As -0.091 2.183 34.679", "In -0.017 0.001 36.138", "In 4.171 4.178 36.156", "Ga 4.177 0.002 36.150", "Ga -0.010 4.177 36.161", "As 2.160 -0.086 37.610", "As 6.339 4.092 37.631", "As 6.177 0.088 37.625", "As 1.999 4.263 37.625", "In 2.081 2.084 39.086", "In 6.259 6.268 39.094", "Ga 2.081 6.270 39.092", "Ga 6.259 2.089 39.101", "As 4.250 2.005 40.565", "As 0.077 6.185 40.566", "As 4.087 6.351 40.564", "As -0.086 2.171 40.566", "In -0.005 0.001 42.038", "In 4.170 4.178 42.033", "Ga 4.170 0.001 42.038", "Ga -0.004 4.178 42.035", "As 2.166 -0.082 43.510", "As 6.342 4.095 43.505", "As 6.177 0.084 43.508", "As 2.001 4.261 43.508", "In 2.084 2.090 44.980", "In 6.261 6.265 44.978", "Ga 2.084 6.266 44.980", "Ga 6.261 2.091 44.978", "As 4.256 2.009 46.451", "As 0.078 6.184 46.451", "As 4.090 6.348 46.451", "As -0.087 2.172 46.450", "In -0.003 0.002 47.924", "In 4.174 4.178 47.925", "Ga 4.174 0.002 47.919", "Ga -0.003 4.178 47.920", "As 2.171 -0.080 49.393", "As 6.348 4.096 49.394", "As 6.177 0.083 49.394", "As 2.000 4.260 49.394", "In 2.087 2.090 50.867", "In 6.264 6.267 50.867", "Ga 2.087 6.267 50.861", "Ga 6.264 2.090 50.862", "As 4.261 2.017 52.336", "As 0.085 6.194 52.336", "As 4.089 6.339 52.336", "As -0.087 2.162 52.336", "In 0.000 0.002 53.830", "In 4.176 4.178 53.830", "Ga 4.176 0.001 53.785", "Ga 0.000 4.178 53.785", "As 2.195 -0.069 55.277", "As 6.371 4.108 55.277", "As 6.159 0.071 55.277", "As 1.982 4.248 55.277", "In 2.089 2.089 56.775", "In 6.265 6.266 56.775", "Ga 2.088 6.266 56.720", "Ga 6.266 2.089 56.719", "As 4.289 2.114 58.208", "As 0.112 6.291 58.208", "As 4.065 6.240 58.208", "As -0.111 2.063 58.208"]}, "run_times": ["r²SCAN relaxation in our DFT code, 25 runs (160 atoms): 236 to 1,384 s each on 16 vCPUs (AMD EPYC, Intel Xeon).", "search of the dopant's sites with the learned potential PET-MAD (160 atoms): 113 s on 16 vCPUs (Intel Xeon).", "r²SCAN single point in our DFT code, 12 runs (2 to 160 atoms): 6 to 100 s each on 16 vCPUs (AMD EPYC).", "r²SCAN single point in our DFT code, 17 runs (160 atoms): 215 to 904 s each on 32 vCPUs (AMD EPYC, Intel Xeon).", "HSE06 single point in our DFT code, 10 runs (160 atoms): 153 to 293 s each on 32 vCPUs (AMD EPYC).", "HSE06 single point in our DFT code, 2 runs (2 atoms): 7 to 9 s each on 16 vCPUs (AMD EPYC).", "r²SCAN relaxation in our DFT code, 5 runs (320 atoms): 201 to 850 s each on 32 vCPUs (AMD EPYC).", "r²SCAN single point in our DFT code, 5 runs (320 atoms): 320 to 1,078 s each on 60 vCPUs (AMD EPYC, Intel Xeon).", "r²SCAN band edges of a bulk crystal in our DFT code, 4 runs (2 to 8 atoms): 5 to 19 s each on 16 vCPUs (AMD EPYC).", "HSE06 band edges of a bulk crystal in our DFT code, 2 runs (2 to 8 atoms): 9 to 37 s each on 16 vCPUs (AMD EPYC)."]}